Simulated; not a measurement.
{"formula": "KIn(TeO3)2", "space_group": "Pnma", "property": "relaxed structure and ground state", "method": {"name": "PBEsol", "program": "dft", "in_general": "The crystal is relaxed with density functional theory in a plane-wave PAW code, using PBEsol, a GGA functional, with spin. DFT starts from a learned potential's guess (PET-MAD or PET-OMat) where that lies near the starting structure, and from the starting structure too where the guess goes far. A few collinear magnetic orders are tried wherever a moment survives, and the relaxation keeps the starting symmetry unless such an order lowers it. All this is at 0 K, for perfectly ordered crystals, without zero-point energy, spin–orbit coupling, a Hubbard U or long-range dispersion forces."}, "structure": {"cell": {"a": 13.193, "b": 5.863, "c": 8.24}, "sites": [["K", "4c", 0.1307, 0.25, 0.0064], ["In", "4c", 0.4086, 0.25, 0.7874], ["Te", "4c", 0.1952, 0.25, 0.5114], ["Te", "4c", 0.4222, 0.25, 0.2146], ["O", "4c", 0.3373, 0.25, 0.549], ["O", "4c", 0.4915, 0.25, 0.0132], ["O", "8d", 0.0088, 0.5058, 0.8104], ["O", "8d", 0.202, 0.0042, 0.3644]], "relaxed_in": "PBEsol", "starting_structure": "a measured one from the Crystallography Open Database", "before_relaxation": {"space_group": "Pnma", "cell": {"a": 13.304, "b": 5.834, "c": 8.251}, "sites": [["K", "4c", 0.1306, 0.25, 0.005], ["In", "4c", 0.4074, 0.25, 0.7878], ["Te", "4c", 0.1974, 0.25, 0.5109], ["Te", "4c", 0.4248, 0.25, 0.214], ["O", "4c", 0.3361, 0.25, 0.5518], ["O", "4c", 0.4877, 0.25, 0.0118], ["O", "8d", 0.006, 0.5072, 0.8063], ["O", "8d", 0.2014, 0.0056, 0.3662]]}}, "values": {"volume_Å3_per_atom": 15.93, "density_g_per_cm3": 5.26, "formation_energy_eV_per_atom": -1.381, "band_gap_eV": 2.8, "least_direct_gap_eV": 2.8, "magnetic_order": "none"}, "measured": ["Measured at 298 K: a = 13.304 Å, b = 5.834 Å and c = 8.251 Å (Bae et al., Inorganic Chemistry, 2014; COD 4341255). The relaxed volume is 0.5% smaller. In the measured cell, the relaxed fractional coordinates put every atom within 0.06 Å of its measured place."], "notes_on_the_results": {"notes": ["Relaxed KIn(TeO₃)₂: space group Pnma, 40 atoms in the primitive cell, 15.93 Å³ per atom, 5.26 g/cm³", "Neighbours: K has 10 O (8 at 2.73 to 2.98 and 2 at 3.41 Å) [1 more O at 3.90 Å]. In has 6 O (3 at 2.16 and 3 at 2.18 Å) [InO₆ octahedron, angles 86 to 95°]. Te1 and Te2 have 3 O at 1.87 to 1.90 Å [TeO₃ trigonal pyramid]. O1 and O3 have 1 Te at 1.87 to 1.90 Å, 1 In at 2.16 to 2.18 Å (Te–O–In 125 to 132°) and 2 K at 2.73 to 2.98 Å. O2 has 1 Te at 1.89 Å and 1 In at 2.16 Å (Te–O–In 121°). O4 has 1 Te at 1.88 Å, 1 In at 2.18 Å (Te–O–In 133°) and 2 K at 2.91 and 3.41 Å. The shortest K–Te distance is 3.59 Å and K–In 3.77 Å.", "Formation energy: −1.381 eV per atom, from bcc K (space group Im-3m), tetragonal In (space group I4/mmm), trigonal Te (space group P3_121) and O₂ molecules.", "Magnetism: no moments survive from a start with parallel spins.", "Band gap (PBEsol): 2.80 eV, direct, at Γ."]}, "run_times": {"this_calculation": ["The learned potential PET-MAD, first guess at the structure, which DFT may not use (40 atoms): 16 s on 4 vCPUs (AMD EPYC).", "PBEsol single point (40 atoms, 18 k-points, spin-polarised): 45 s on 4 vCPUs (AMD EPYC).", "PBEsol single point (40 atoms, 60 k-points): 11 s on 16 vCPUs (AMD EPYC).", "PBEsol relaxation (40 atoms, 18 k-points, 6 steps): 9 s on 16 vCPUs (AMD EPYC).", "PBEsol single point with band energies (40 atoms, 16 k-points, bands at 42 k-points): 17 s on 16 vCPUs (AMD EPYC).", "PBEsol single point with band energies (40 atoms, 16 k-points, bands at 9 k-points): 29 s on 4 vCPUs (AMD EPYC).", "Together these used 16 vCPU-minutes."]}}